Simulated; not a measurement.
{"step": "cyclo[CH(SiCl)CHCHCHCH]* → cyclo[CH(Si)CHCHCHCH]* + Cl*", "face": "hexagonal MoSi₂(10-11)", "about": "Part of a network of reactions for the thermal atomic layer deposition of MoSi2 on itself. The slab was cut from the crystal at rev-vdW-DF2's lattice (a = 4.612, c = 6.600 Å), and is 6.8 Å thick, with its lowest 45% of atoms held and Si outermost. In rev-vdW-DF2 it had the lowest surface energy, by only 0.7%, of 24 endings of 6 low-index faces that aren't polar, each in its smallest cell, at chemical potentials midway between those of the film's equilibria with its two neighbouring solids. In rev-vdW-DF2's tests of this slab with Cl, CO and an adatom, a finer k-mesh than the energies' moved an energy of adsorption by up to 0.02 eV (1.5%), a wider cell (where the site was the same) by 0.02 eV (1.3%), and more held layers by 0.03 eV (2.0%), where the percentages are of those energies' mean size. The solid MoSi2 of a cycle's reactions is the usual form, against which this one's static energy is +0.028 eV an atom in rev-vdW-DF2. The film is taken to be this form of the crystal, though it may grow in another, or be amorphous.", "method": "Plane-wave PAW DFT in our DFT code. rev-vdW-DF2 made the structures and vibrations, from starts that learned potentials proposed, and r²SCAN+rVV10, optB88-vdW and RPBE are single points on those structures. optB88-vdW is close kin to rev-vdW-DF2, so their agreement shows little, and RPBE has no dispersion, so it binds large fragments too weakly. A star marks what is adsorbed. Each fragment is alone in its cell on a clean face, where a film that grows is crowded and rough. Energies are electronic, with no zero-point energy unless they say so. The slab is Mo18Si42, with its lowest 27 atoms held, in a cell of 1.07 nm² by 22.5 Å, with a dipole correction. Its k-mesh is 2×2 shifted for structures and 3×3 for energies, which are extrapolated from a Gaussian smearing of 0.2 eV. Each energy had a search for lower electronic states. rev-vdW-DF2's also tested for a magnet, and the other methods have spin only where it found one. Wavenumbers are with the slab held still, so by the reduced mass the stretch of a bond to one of its atoms is too low, by up to about half where that atom is much the lighter. Reactants and products are each at their lowest found, and apart, from runs that aren't among those timed here. Atoms count as bonded within 1.22 times the sum of their covalent radii plus 0.1 Å, and hollows of different stacking aren't told apart.", "search": "The learned potential PET-MAD began 18 scans and 40 guesses with the bonds half made, and refined the lowest, which it also tried at 24 other places. Another learned potential climbed from 32 copies of the lowest tops. DFT tried 2 of the lowest paths, and a lower one may exist. Moves between sites and conformers are taken to be faster than the step. One calculator jumped between all these structures, which is the likely cause of any warning on its trajectory's energy.", "known_errors": ["Against 15 barriers of small molecules on Ru, Rh, Ir and NiAl, derived from measurements (three are those of functionals that match molecular beams, one of them RPBE), the mean absolute error was 0.41 eV (46% of the mean size) in rev-vdW-DF2, 0.50 (55%) in r²SCAN+rVV10, 0.35 (39%) in optB88-vdW and 0.16 (18%) in RPBE. On average rev-vdW-DF2 put the 7 from the gas 0.56 eV (77%) too low, the 5 splittings on the surface 0.29 eV (31%) too low and the 3 recombinations 0.28 eV (22%) too high. In rev-vdW-DF2, 29 differences between them of over 0.2 eV (0.87 on average) were 58% off, and 86% had the right sign. So rev-vdW-DF2 missed our pass mark (0.2 eV and 25%, with differences under 50% off and 85% right in sign). RPBE met it. Trends between faces are barely tested. No measured case had a halogen, a precursor or a large ligand, or was on Mo or a silicide.", "A random 162 steps were searched again on PET-MAD alone, about three times as hard and from another seed. In rev-vdW-DF2 its top was over 0.1 eV lower (about 14% of a typical barrier) in 24, and that much higher in 11. Only 10 of the lower ones were converged saddles that lead to the products, and those were at most 0.5 eV lower.", "As a test of the program alone, VASP made r²SCAN+rVV10 single points on the same structures for 1099 steps of smaller fragments without spin. Its barriers differed from our DFT code's by a mean 0.004 eV (0.6% of their mean size), and by at most 0.03."], "outcome": "The top is a saddle that was converged on DFT's forces, with a negative curvature along its mode. DFT relaxations from its two sides gave the structures before and after it. Those could stop at 0.05 eV/Å, so either may be a shelf and no true minimum.", "top_above_the_reactants_eV": {"rev-vdW-DF2": 0.3, "r²SCAN+rVV10": 0.36, "optB88-vdW": 0.32, "RPBE": 0.33, "range": "0.06 eV, 18% of their mean size (0.06 eV without RPBE)"}, "reaction_energy_eV": {"rev-vdW-DF2": -0.5, "r²SCAN+rVV10": -0.61, "optB88-vdW": -0.4, "RPBE": -0.35, "range": "0.26 eV, 56% of their mean size (0.21 eV without RPBE)", "signs": "agree"}, "rates": {"about": "By transition-state theory, at kT/h over the highest in free energy of the top and the two sides, with no tunnelling, diffusion or count of equivalent paths. Where two fragments meet, a constant is per site, and is to be multiplied by both coverages. The adsorbate's atoms vibrate harmonically on a rigid slab, with imaginary modes and those under 50 cm⁻¹ raised to that, which understates the entropy of what is loosely bound.", "°C": [200, 300, 400], "forward": {"rev-vdW-DF2_zero_point_change_to_the_top_eV": -0.02, "rev-vdW-DF2_prefactor_over_the_top_at_300_°C_per_s": "2.5e+12", "log10_rate_constant_per_s": {"rev-vdW-DF2": [9.4, 9.9, 10.3], "r²SCAN+rVV10": [8.7, 9.4, 9.8], "optB88-vdW": [9.1, 9.7, 10.1], "RPBE": [9.1, 9.7, 10.1], "range": [0.7, 0.5, 0.5], "range_without_RPBE": [0.7, 0.5, 0.5]}}, "backward": {"rev-vdW-DF2_zero_point_change_to_the_top_eV": -0.01, "rev-vdW-DF2_prefactor_over_the_top_at_300_°C_per_s": "6.6e+12", "log10_rate_constant_per_s": {"rev-vdW-DF2": [4.4, 5.9, 7.0], "r²SCAN+rVV10": [2.6, 4.4, 5.7], "optB88-vdW": [5.2, 6.6, 7.5], "RPBE": [5.8, 7.0, 7.9], "range": [3.2, 2.6, 2.2], "range_without_RPBE": [2.6, 2.2, 1.8]}}}, "in_rev-vdW-DF2": {"apart": {"cyclo[CH(SiCl)CHCHCHCH]*": "Si to 1 Mo and 1 Si; C to 1 Si (×2)", "Cl*": "Cl to 1 Mo and 1 Si", "cyclo[CH(Si)CHCHCHCH]*": "Si to 2 Mo and 3 Si; C to 1 Si (×2)"}, "along_the_path": {"before": {"eV_against_the_top_on_the_structures_mesh": -0.26, "parting_Cl1–Si2_Å": 2.15, "bonded": "Si to 1 Mo and 1 Si; C to 1 Si (×2)"}, "top": {"eV_against_the_top_on_the_structures_mesh": 0.0, "parting_Cl1–Si2_Å": 2.77, "bonded": "Cl to 1 Si; Si to 1 Mo and 2 Si; C to 1 Si (×2)"}, "after": {"eV_against_the_top_on_the_structures_mesh": -0.27, "parting_Cl1–Si2_Å": 3.83, "bonded": "Cl to 1 Si; Si to 1 Mo and 3 Si; C to 1 Si (×2)"}}, "at_the_top": {"bonds_to_the_slab_Å": {"Cl1–Si(s)": [2.25], "Si2–Si(s)": [2.36, 2.82], "Si2–Mo(s)": [2.39], "C5–Si(s)": [1.96], "C7–Si(s)": [1.94]}, "own_bonds_Å": {"Si2–C3": 1.94, "C3–C5": 1.56, "C5–C7": 1.56, "C7–C9": 1.5, "C3–C11": 1.5, "C9–C11": 1.34}, "bader_charge_e": -1.58, "bader_charges_e": {"Cl1": -0.71, "Si2": 0.81, "C3": -0.59, "C5": -0.58, "C7": -0.59, "C9": -0.04, "C11": -0.05}, "work_function_eV": {"clean": 5.07, "with_it": 4.42}, "d_band_centre_of_the_bonded_atoms_when_clean_eV": -0.1, "largest_move_of_a_slab_atom_Å": 0.53, "wavenumbers_cm-1": "85i 81 106 113 154 217 228 244 304 322 395 498 613 651 715 734 765 853 898 919 971 999 1017 1036 1081 1093 1144 1213 1218 1309 1572 2933 2946 2954 3081 3103", "structure_Å": "Cl1 0.00 0.00 1.74; Si2 -2.45 1.03 0.95; C3 -3.59 0.46 2.41; H4 -2.93 -0.03 3.15; C5 -4.64 -0.52 1.79; H6 -4.73 -1.42 2.42; C7 -5.99 0.27 1.78; H8 -6.84 -0.33 2.12; C9 -5.71 1.47 2.64; H10 -6.49 2.19 2.90; C11 -4.42 1.57 2.97; H12 -3.98 2.39 3.55; Si(s) -0.07 -0.38 -0.48; Mo(s) -2.45 0.24 -1.30; Si(s) -4.31 1.95 -0.96; Si(s) -1.27 2.92 0.17; Si(s) -4.23 -1.15 -0.02; Si(s) -6.34 0.86 -0.03"}}, "run_times": ["a search for a fragment's poses with the learned potential PET-MAD (72 atoms): 744 s on 16 vCPUs (AMD EPYC).", "a search for a step's saddles with the learned potential PET-MAD (72 atoms): 644 s on 16 vCPUs (AMD EPYC).", "rev-vdW-DF2 search for a saddle and its ends in our DFT code, with the learned potential PET-MAD choosing the steps (72 atoms): 248 s on 16 vCPUs (AMD EPYC).", "rev-vdW-DF2 relaxation of a slab in our DFT code (60 atoms): 35 s on 16 vCPUs (Intel Xeon).", "rev-vdW-DF2 single point on a slab in our DFT code, with a search for lower electronic states, 3 runs (60 to 72 atoms): 17 to 202 s each on 16 vCPUs (AMD EPYC, Intel Xeon).", "r²SCAN+rVV10 single point on a slab in our DFT code, with a search for lower electronic states, 2 runs (60 to 72 atoms): 61 to 78 s each on 16 vCPUs (AMD EPYC).", "optB88-vdW single point on a slab in our DFT code, with a search for lower electronic states, 2 runs (60 to 72 atoms): 46 to 101 s each on 16 vCPUs (AMD EPYC, Intel Xeon).", "RPBE single point on a slab in our DFT code, with a search for lower electronic states, 2 runs (60 to 72 atoms): 34 to 35 s each on 16 vCPUs (AMD EPYC, Intel Xeon).", "searches for saddles and their ends with a learned potential, and not DFT (72 atoms): 21 s on one shared H100.", "rev-vdW-DF2 force constants of an adsorbate by finite differences in our DFT code, 2 runs (72 atoms): 331 to 507 s each on 16 vCPUs (AMD EPYC, Intel Xeon)."]}